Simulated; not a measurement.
{"film": "amorphous In–Ga–Zn oxide (In:Ga:Zn = 10:1:1)", "defect": "an oxygen vacancy", "method": "Plane-wave PAW DFT in VASP 6.6.1, with the potentials In_d, Ga_d_GW, Zn, O and H, at 450 eV, in a periodic amorphous cell of about 72 metal atoms, made self-consistent at the one k-point (¼, ¼, ¼). Each run begins with a rough one in PBEsol, which in a charged cell gives a BRMIX warning, as it starts from neutral atoms. Every run is a single point at a structure that r²SCAN relaxed in our DFT code, in a cell that a learned potential had quenched. A defect's structure is a minimum from a search about one site. It needn't be the lowest there, nor its charge the stable one. The cell has one defect for about 100 O, and a uniform background cancels any charge. Its O are matched to the perfect film's by the least movement, which also names any vacant site, and a distance from the defect is from the nearest of that site and its H. r²SCAN and LAK are meta-GGAs, and HSE06 is a screened hybrid. A quadrupole coupling, as NMR sees it, is C_Q = eQV_zz/h, where V_zz is the largest principal value in size of the electric field gradient at the nucleus, with the atoms at rest and no spin. η is that tensor's asymmetry, from 0 to 1, and near 1 the sign of C_Q means little. Q is 2.85783 for ²H, −25.58 for ¹⁷O, 772 for ¹¹⁵In, 107 for ⁷¹Ga and 122 for ⁶⁷Zn, in mb (Pyykkö, Mol. Phys. 116, 1328, 2018), the last good to 8%. The cores are frozen, so their polarisation is left out. The atoms described are any H, any hydroxyl's O, the nearest metal to any H on metal and, where electrons are trapped, the nearby metal or pair of metals whose spheres gain most s electrons in r²SCAN. Beside an H, those must also match the metals that hold the electrons in our DFT code. If that leaves no O or no metal, the most changed one is added, which is that within 4 Å whose 1s level the defect moves most, up or down. In, Ga and Zn count as bonded to O within 2.65, 2.35 and 2.5 Å, and to H within 2.45, 2.2 and 2.25, and H to O within 1.3.", "film's_making": "The film is modelled by 7 cubic, periodic and stoichiometric cells of 177 atoms, with no surface and no hydrogen of their own. A learned potential cooled each from a melt, at 30 K/ps from 1,900 to 700 K, at no pressure. Most compositions were cooled more slowly, but those like this one then tend to crystallise. 1 more of this film's cells was dropped for beginning to crystallise. r²SCAN relaxed the cells to zero pressure, though a cube keeps a shear stress of about 1 GPa, and aged them: it put a vacancy (neutral, and +2) or a proton at each O, or a hydride beside each metal atom, relaxed, undid that and relaxed again, and kept any form that was over 0.04 eV lower with no O–O or metal–metal bond. A wider search can still find lower ones. A sputtered or ALD film isn't made so, and its structure may differ.", "known_errors": "Against PySCF's r²SCAN with all electrons in 11 small molecules, the gradients at In, Ga and Zn were on average 10 to 12% too small with the usual potentials, and 2 to 4% with semicore ones, which free the next s and p shells. With either they were about 4% too small at O, and 3% too large at H. In four cells of amorphous InGaZnO₄, semicore potentials raised In's by 10%, Ga's by 9% and Zn's by 4%. No value here is corrected for that. In five defects' cells with the usual potentials, a cutoff of 600 eV or four k-points moved an element's in r²SCAN by under 1% on average. No larger cell was tried, and no second code has repeated a film.", "lab_check": "Against seven measured couplings of Zn, Ga and O in crystalline oxides and hydroxides, r²SCAN's median miss was 20%, which misses our bar of 15%, LAK's 20% and HSE06's 18%. r²SCAN's were 20 to 26% too small at three Ga, 43% at the one Zn, and up to 17% too large at three O. With semicore potentials, which we tried afterwards, its median miss was 18%. We found none at In or H, or in a film.", "series": "Quadrupole couplings: oxygen vacancies in amorphous In–Ga–Zn oxide (In:Ga:Zn = 10:1:1)", "cell": {"name": "cell 5, site 78", "atoms_with_no_defect": "In60 Ga6 Zn6 O105", "side_Å": 13.35, "film's_density_g/cm³": 6.57}, "charge": "0", "metals_about_the_vacant_site_in_the_perfect_film": "In2GaZn", "atoms_within_4_Å_of_the_defect_or_described_below,_by_their_numbers_in_this_cell,_xyz_in_Å": "the vacant site: 0.00 0.00 0.00; In 34: 0.75 1.07 -0.52; Ga 65: -1.34 0.13 1.02; O 77: 0.32 0.18 -2.41; In 23: -0.62 -1.51 -1.84; Zn 67: 2.12 -1.50 0.24; O 110: 0.58 -2.57 -0.46; O 99: 2.68 0.21 -0.22; O 125: -1.60 -1.65 1.51; O 167: -2.84 1.02 0.18; O 137: -0.11 2.79 -1.51; O 162: -1.50 1.07 2.60; O 114: 1.72 2.80 0.45; O 160: -2.58 -1.71 -1.24; O 107: 1.81 -1.96 2.09; In 59: 0.02 -3.07 1.75; In 51: -2.16 2.70 -1.19; O 138: 2.18 1.15 2.73; In 53: 0.31 1.30 3.59", "about_this_form": ["In r²SCAN this form's highest filled level lies 0.3 to 0.7 eV under the conduction edge. "], "nuclei": [{"nucleus": "¹⁷O of atom 99", "is": "the most changed O within 4 Å", "neighbours_(and_how_many_O_each_metal_has)": "Zn at 1.86 Å (4 O), In at 2.08 Å (6 O), In at 2.14 Å (4 O)", "from_the_defect_Å": 2.7, "in_the_perfect_film": "Zn at 1.94 Å (5 O), In at 2.17 Å (6 O), In at 2.18 Å (6 O), In at 2.38 Å (6 O)", "moved_from_there_Å": 0.34, "in_the_perfect_film_in_r²SCAN": {"C_Q_MHz": -1.82, "η": 0.73}, "C_Q_MHz": {"r²SCAN": 3.59, "LAK": 3.35, "HSE06": 3.79}, "η": {"r²SCAN": 0.74, "LAK": 0.73, "HSE06": 0.74}}, {"nucleus": "¹¹⁵In of atom 34", "is": "a metal with a share of the trapped electrons", "neighbours": "O at 2.14, 2.14, 2.17 and 2.20 Å; nearest metal Ga at 2.76 Å", "from_the_defect_Å": 1.41, "in_the_perfect_film": "O at 2.11, 2.13, 2.18, 2.19, 2.19 and 2.25 Å; nearest metal Ga at 2.99 Å", "moved_from_there_Å": 0.9, "s_electrons_gained_in_r²SCAN": 0.1, "in_the_perfect_film_in_r²SCAN": {"C_Q_MHz": 132, "η": 0.68}, "C_Q_MHz": {"r²SCAN": -63, "LAK": -60, "HSE06": -66}, "η": {"r²SCAN": 0.62, "LAK": 0.94, "HSE06": 0.78}}, {"nucleus": "⁷¹Ga of atom 65", "is": "a metal with a share of the trapped electrons", "neighbours": "O at 1.84, 1.86 and 1.94 Å; nearest metal In at 2.76 Å", "from_the_defect_Å": 1.69, "in_the_perfect_film": "O at 1.82, 1.83, 1.84 and 1.90 Å; nearest metal In at 3.28 Å", "moved_from_there_Å": 0.21, "s_electrons_gained_in_r²SCAN": 0.08, "in_the_perfect_film_in_r²SCAN": {"C_Q_MHz": 19.1, "η": 0.3}, "C_Q_MHz": {"r²SCAN": 18.7, "LAK": 19.3, "HSE06": 19.3}, "η": {"r²SCAN": 0.15, "LAK": 0.29, "HSE06": 0.18}}], "other_atoms_within_4_Å": {"columns": "the atom (and its neighbours), its distance from the defect in Å, C_Q in MHz in the perfect film in r²SCAN, the same here in r²SCAN, LAK and HSE06, and η here in r²SCAN", "rows": ["O 77 (In3) 2.44 -3.65 4.73 4.31 5.00 0.78", "In 23 (4 O, was 5 O) 2.46 -169 -197 -195 -208 0.48", "Zn 67 (4 O, was 5 O) 2.61 -18.7 -21.1 -21.4 -22.3 0.78", "O 110 (In3Zn) 2.67 2.19 -2.33 -2.13 -2.53 0.75", "O 125 (In2Ga) 2.75 4.19 4.54 4.29 4.73 0.42", "O 167 (In3Ga) 3.02 -1.61 -1.75 -1.61 -1.77 0.41", "O 137 (In2Ga) 3.17 -4.18 -3.83 -3.68 -4.02 0.36", "O 162 (In2Ga) 3.18 5.14 5.13 4.73 5.38 0.41", "O 114 (In3Ga) 3.32 4.88 3.29 3.01 3.56 0.47", "O 160 (In4) 3.34 -2.13 -2.75 -2.60 -2.86 0.44", "O 107 (In2Zn) 3.39 -5.97 -5.54 -5.20 -5.89 0.47", "In 59 (6 O) 3.54 -136 -148 -147 -158 0.61", "In 51 (5 O) 3.65 198 192 189 203 0.56", "O 138 (In3) 3.68 5.12 5.03 4.62 5.34 0.59", "In 53 (5 O) 3.84 171 158 157 166 0.81"]}, "run_times": ["r²SCAN ground state, with core levels and field gradients, in VASP, 2 runs (176 to 177 atoms): 613 to 831 s each on 16 vCPUs (AMD EPYC, Intel Xeon).", "LAK ground state, with core levels and field gradients, in VASP (176 atoms): 687 s on 16 vCPUs (Intel Xeon).", "HSE06 ground state, with core levels and field gradients, in VASP (176 atoms): 3,665 s on 16 vCPUs (AMD EPYC)."]}